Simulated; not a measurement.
{"formula": "Rb4PdO4", "space_group": "C2/m", "property": "plasma frequency and Fermi velocity", "method": {"name": "r²SCAN", "program": "The DFT code and BoltzTraP2 26.3.1", "known_error": "In our tests on 28 metals, its plasma frequencies missed the measured ones by 13% in the median and were mostly too high, most of all in the magnets Fe and FeSn, at 1.7 and 2.6 times the measured."}, "notes": ["BoltzTraP2 interpolated the bands from 1540 irreducible k-points. The sums over the Fermi surface are at 300 K, without spin–orbit coupling. The plasma frequency is Drude's, unscreened. All electrons are taken to have one mean free path λ, which isn't calculated. Correlations that make electrons heavier are left out.", "These are the figures of the magnetic order that is given, and can change much with that order.", "The remaining notes are on the crystal's structure and ground state.", "Without a U, r²SCAN can turn an insulating oxide or halide with moments into a metal.", "r²SCAN can give a metal moments that are too large, or that the real one lacks, and can choose the wrong order."], "caution": "Some of these results are doubtful; see the notes after them.", "values": {"plasma_frequency_eV": 0.22, "rms_fermi_velocity_1e5_m_per_s": 0.49, "resistivity_times_mean_free_path_1e-16_ohm_m2": 523, "lowest_plasma_frequency_eV": 0.11, "highest_plasma_frequency_eV": 0.27, "resistivity_times_mean_free_path_along_best_axis_1e-16_ohm_m2": 358, "resistivity_times_mean_free_path_along_worst_axis_1e-16_ohm_m2": null, "spin_polarisation_of_current_percent": -100}, "structure": {"cell": {"a": 9.509, "b": 6.519, "c": 6.292, "beta": 104.93}, "sites": [["Rb", "4i", 0.1871, 0, 0.5917], ["Rb", "4i", 0.3761, 0, 0.1455], ["Pd", "2a", 0, 0, 0], ["O", "8j", 0.1045, 0.2103, 0.1982]], "relaxed_in": "r²SCAN", "starting_structure": "a calculated one, made by putting other elements into a structure from the Materials Project or the Crystallography Open Database and relaxing it with the learned potential PET-OMat"}, "ground_state": {"method": "r²SCAN", "program": "dft", "energy_above_hull_meV_per_atom": 21, "magnetic_order": "ferromagnetic", "kind_of_order_is_decided_in_this_method": false}, "notes_on_the_results": {"notes": ["The plasma frequency is 0.27 eV along b, 0.25 at 6° from the normal to the bc plane and 0.11 at 6° from c, with a root mean square of 0.22.", "The resistivity times λ is 358 × 10⁻¹⁶ Ω m² along b, 426 at 5° from the normal to the bc plane and 1700 at 5° from c, with a harmonic mean of 523. A product of over 999 isn't given as a value, since it is only rough, and the k-mesh's noise can make it far too low.", "The mean plasma frequency is 0.00 eV for the majority spin and 0.22 eV for the minority spin, which add in squares. In these sums the two spins have 0.00 and 0.17 states per eV and atom. With one relaxation time, the current's spin polarisation is 100%, in favour of the minority spin.", "A plasma frequency under 0.2 eV may be mostly the k-mesh's noise.", "In this method it has few carriers, whose number rests on a slight overlap of the bands, so these figures are only rough.", "The remaining notes are on the crystal's structure and ground state.", "The magnetic order is undecided, since the lowest states are too close to rank with confidence.", "A distortion to a lower symmetry strains the crystal by up to 0.3% and shifts atoms by up to 0.05 Å, which is averaged out in the structure that is given."]}, "run_times": {"this_property": ["r²SCAN single point with band energies, 6 runs (9 atoms, 504 k-points, spin-polarised): from 18 s to 60 s (both of those: bands at 320 k-points) on 16 vCPUs, summing to 3.8 min.", "BoltzTraP2, band interpolation and Boltzmann transport, 3 runs (9 atoms, 5 bands): from 3 s (196 irreducible k-points) to 9 s (1,540 irreducible k-points) on 4 vCPUs (AMD EPYC), summing to 16 s.", "Together these used 62 vCPU-minutes."]}}